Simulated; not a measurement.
{"formula": "CrCuAl2", "space_group": "P4/mmm", "property": "altermagnetism and spin splitting", "method": {"name": "r²SCAN", "program": "dft", "known_error": "Its classing of a given order agreed with a second analysis for all 137 antiferromagnets in our tests, so it is as sure as the calculated order and structure."}, "notes": ["In the calculated order, spins are opposed in all of the Cr–Cr pairs at 3.29 Å and in none at 4.06 Å. The real crystal's pattern can be another.", "The remaining notes are on the crystal's structure and ground state.", "r²SCAN puts the magnetic metals Cr, Fe and Co too low in energy beside many of their compounds, so one that has been made can seem unstable, most of all where that element is among its competing phases.", "r²SCAN can give a metal moments that are too large, or that the real one lacks, and can choose the wrong order."], "values": {"is_altermagnet": false, "largest_spin_moment_within_a_sphere_μB": 2.79}, "structure": {"cell": {"a": 4.059, "c": 3.295}, "sites": [["Cr", "1a", 0, 0, 0], ["Cu", "1c", 0.5, 0.5, 0], ["Al", "2e", 0, 0.5, 0.5]], "relaxed_in": "r²SCAN", "starting_structure": "a calculated one from the Alexandria database"}, "ground_state": {"method": "r²SCAN", "program": "dft", "energy_above_hull_meV_per_atom": 55, "magnetic_order": "antiferromagnetic"}, "notes_on_the_results": {"notes": ["It isn't an altermagnet, since a translation takes one spin's atoms to the other's, which makes the two spins' bands the same at every k-point. None of the orders that were searched is one."]}}